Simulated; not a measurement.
{"formula": "Sc6Ni2Au", "space_group": "Immm", "property": "optical response and colour of a metal", "method": {"name": "r²SCAN", "program": "dft", "known_error": "In our tests on 21 metals, its reflectance near 633 nm missed the measured one by 4 percentage points in the median, but by 19 to 28 in copper, TiN and AuAl₂, and in an earlier test by 38 in VN."}, "notes": ["The spectrum is that of independent particles, without local fields or spin–orbit coupling. The free electrons' damping isn't calculated, but taken as 0.1 eV. The transitions between bands are smeared by 0.1 eV, and their lifetimes, which would smooth peaks and dips, are left out.", "A reflectance is a flat surface's at normal incidence, and the colour is that of its mirror reflection in daylight. They and ε are means over polarisations. The film is free-standing and has that mean ε, and the sunlight is AM1.5G. The sphere is far smaller than the wavelength, and a value for a range is a mean over photon energy.", "The lowest plasmon is taken as the first energy at which ε₁ rises through zero with an ε₂ under 2, or under 5 if that zero is sharp. The strongest peak of energy loss can lie far higher. Over 8 eV ε₁ often grazes zero, so the plasmon can be many eV wide, and another zero could have counted. Its energy hasn't been tested against measurement."], "values": {"unscreened_plasma_energy_of_free_electrons_eV": 1.71, "least_unscreened_plasma_energy_over_polarisations_eV": 1.53, "polarisation_of_plasmon_and_onset": "along b", "lowest_plasmon_eV": 12.84, "interband_onset_eV": null, "reflectance_percent": {"450 nm": 48, "550 nm": 51, "633 nm": 55, "650 nm": 56}, "permittivity_at_633_nm": {"ε1": -3.5, "ε2": 17}, "interband_ε2": {"0.5 eV": 64, "0.75 eV": 41, "1 eV": 34, "1.25 eV": 31, "1.5 eV": 28, "2 eV": 17, "3 eV": 11, "5 eV": 5.5}, "plasmonic_quality_−ε1/ε2_at_633_nm": 0.21, "colour_CIELAB": {"L*": 77, "a*": 2, "b*": 4, "C*": 5}, "sunlight_absorbed_by_an_opaque_piece_percent": 43, "daylight_through_a_10_nm_film_percent": 30, "width_of_hyperbolic_range_eV": 0.0, "absorption_of_a_small_sphere_in_water_um2_per_um3": {"400 to 700 nm": 19, "700 to 1350 nm": 5.2}, "mean_interband_ε2_from_800_to_2500_nm": 37}, "structure": {"cell": {"a": 8.72, "b": 8.809, "c": 9.141}, "sites": [["Sc", "8l", 0, 0.3001, 0.2391], ["Sc", "8m", 0.2031, 0, 0.1716], ["Sc", "8n", 0.2834, 0.3154, 0], ["Ni", "4g", 0, 0.1472, 0], ["Ni", "4i", 0, 0, 0.3734], ["Au", "2b", 0, 0.5, 0.5], ["Au", "2d", 0.5, 0, 0.5]], "relaxed_in": "r²SCAN", "starting_structure": "a calculated one from the Alexandria database"}, "ground_state": {"method": "r²SCAN", "program": "dft", "energy_above_hull_meV_per_atom": 22, "magnetic_order": "none"}, "notes_on_the_results": {"notes": ["The free electrons' plasma energy is 1.71 eV (1.7 along a, 1.9 along b and 1.5 along c). The plasmon is given for light polarised along b, where the crystal conducts best. That polarisation's ε₁ first rises through zero at 1.66 eV, but with an ε₂ of 18 that is too damped to count as a plasmon. The lowest zero that is sharp, or has little loss, is the plasmon at 12.84 eV.", "For light polarised along b, the ε₂ of the transitions between bands is already over 1 at 0.3 eV, the lowest energy that is looked at, so no onset is given. A clear window, in which it stays under 1 just above the plasmon, is looked for only where the plasmon lies under 5 eV.", "At 633 nm, by axis, ε is −2.4 + 13i along a, 0.05 + 18i along b and −8.3 + 20i along c. Depending on the polarisation, it reflects 51% along a, 52% along b and 63% along c, a contrast of 12 points.", "The absorption of a small sphere of it in water has no strong, clear peak between 0.5 and 5 eV, but rises to 77 μm² per μm³ by 5 eV. The sphere's plasmon needs ε₁ near −3.5 and a small ε₂.", "From 0.3 eV, the lowest energy that is looked at, to 1.45 eV, ε₁ is negative for one polarisation and positive for another, and that is the widest of several such stretches. But to count as hyperbolic it has to be larger in size than ε₂ in both, and no such range is 0.05 eV wide. Within that stretch it comes nearest at 1.04 eV, where ε is 13 + 27i along a, −7.5 + 32i along b and 0.76 + 39i along c."]}, "run_times": {"this_property": ["r²SCAN single point with independent-particle optics (18 atoms, 192 k-points, 48-point k-mesh for the optics, 303 bands, k·p interpolation between the k-points): 42 s on 16 vCPUs (AMD EPYC)."]}}